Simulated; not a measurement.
{"formula": "SrNpN3", "space_group": "C2/m", "property": "Mössbauer parameters", "of": {"nucleus": "237Np"}, "method": {"name": "r²SCAN", "program": "dft", "known_error": "In our tests its isomer shifts missed 6 measured ones by 6 mm/s on average, of a range of 92."}, "notes": ["The parameters are for atoms at rest. They are calculated with harder PAW data than usual. Velocities are for the γ ray of 59.54 keV. The coupling is eQVzz, for the ground level's tabulated quadrupole moment Q of +3886 mb (Stone, IAEA, INDC(NDS)-0833, 2021). A site's number counts its element's sites in the structure's order.", "The isomer shift is against NpAl₂, from the density at the nucleus by a straight line that is fitted to the measured shifts of 6 sites. So few sites, of which only one is in a metal, make the known error itself unsure. The one of Np(VI) was missed by 16 mm/s when it was left out of the fit. We haven't compared this nucleus's calculated couplings with measured ones.", "Spin–orbit coupling is left out, which can move the gradients at and beside Np. In our tests it moved some heavy elements' by next to nothing, and Bi's in Bi₂Se₃ by over half.", "The remaining notes are on the crystal's structure and ground state.", "The ground state's two gaps alone don't show whether spin–orbit coupling has inverted the bands.", "With spin–orbit coupling a gap in r²SCAN is usually too narrow, unless the bands are inverted, so it needn't be nearer the real one than the gap without."], "caution": "The crystal's structure or ground state is in some doubt; see the notes after the results.", "structure": {"cell": {"a": 10.182, "b": 5.916, "c": 5.962, "beta": 124.17}, "sites": [["Sr", "4i", 0.2479, 0, 0.7425], ["Np", "2a", 0, 0, 0], ["Np", "2d", 0, 0.5, 0.5], ["N", "4i", 0.219, 0, 0.1649], ["N", "8j", 0.0292, 0.2645, 0.2956]], "relaxed_in": "r²SCAN", "starting_structure": "a calculated one from the Alexandria database"}, "values": {"sites": {"Np1": {"isomer_shift_mm_per_s": -67, "quadrupole_coupling_mm_per_s": null}, "Np2": {"isomer_shift_mm_per_s": -69, "quadrupole_coupling_mm_per_s": null}}, "mean_isomer_shift_mm_per_s": -68}, "ground_state": {"method": "r²SCAN", "program": "dft", "energy_above_hull_meV_per_atom": 22, "magnetic_order": "none"}, "notes_on_the_results": {"notes": ["At Np1 the calculation gives a quadrupole coupling eQVzz of +237.00 mm/s, from Vzz = +121 towards a neighbouring N and η = 0.10, with Vzz in 10²¹ V/m².", "At Np2 the calculation gives a quadrupole coupling eQVzz of −106.07 mm/s, from Vzz = −54.2 at 87° to its shortest bond (to N) and η = 0.04, with Vzz in 10²¹ V/m².", "No quadrupole coupling is given as a value, since the f shell may be partly filled, and this calculation can't be relied on for which of its orbitals are filled.", "The remaining notes are on the crystal's structure and ground state.", "In r²SCAN, a gap as narrow as this crystal's is often half the real one, or less."]}, "run_times": {"this_property": ["r²SCAN single point with electric field gradients (10 atoms, 294 k-points, 800 eV cutoff): 96 s on 4 vCPUs (Intel Xeon)."]}}